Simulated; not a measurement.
{"material": "amorphous SiO₂/largely crystalline HfO₂ with an oxide layer of 75% Ti and 25% Be", "family": "dipole layers between amorphous silica and largely crystalline hafnia", "design": {"dopant": "Ti", "codopant": "Be", "share": 25}, "added_cations_1e14_per_cm2": {"Be": 1.81, "Ti": 5.44}, "method": "Learned potentials made this structure. NEP89 quenched the two films, and PET-MAD relaxed them, and then, with every mass set to 25 u, melted the middle of the stack at 5000 K, held it at 3200 K for 4.5 ps, cooled it to 1400 K in 9 ps and then to 100 K, and relaxed it. r²SCAN at 500 eV (PAW, Γ point, dipole correction) then relaxed it for up to 12 steps, towards 0.12 eV/Å. Atoms tagged 0 stayed where the potentials put them, and those tagged 2 moved as one body. The undoped stacks' and crystalline oxides' values were calculated beforehand in the DFT code, with the same PAW files. A threshold shift is the vacuum step of a blank, which is the same stack with a layer of HfO₂, less this stack's.", "check_against_measurements": "This method missed its check: for six elements, differences between mean shifts were 0.32 V off, where 0.25 was allowed and predicting no change gives 0.44. That supports a large change's direction, and not its size. The other quantities are unchecked. No measured shift was compared for Be. Measured with Ti alone, in other stacks: about +0.25 V for 1 nm of its oxide (Maeng et al., Applied Physics Letters 96, 082905, 2010).", "limits": "There is no silicon channel, gate metal or fixed charge, and the layer was put at the interface by hand. The potentials have no explicit long-range electrostatics. PET-MAD's energies favour large dipoles more than r²SCAN's do, so it probably exaggerates differences between layers. The slab's free faces can set its gap. The melt's height is fixed by an assumed volume for each oxide, which the added thickness mostly repeats.", "note": "This is one small glass. Its step scatters from glass to glass by 0.6 to 1.2 V, depending on the layer, so only the mean of many is a prediction. A state's shares are as the DFT code divides it among the atoms, and another division would give other shares.", "zero_of_the_shifts": "The blank only adds HfO₂ to HfO₂, which should shift nothing, yet its vacuum step lies 0.26 ± 0.05 V from that of the stack with no layer, for an unknown cause. So the zero of these shifts is unsure by about that much, and those from the blank were mostly more negative than the measured ones. This layer's mean shift is negative from the blank and positive from the stack with no layer, so the calculation doesn't show which way it moves a threshold.", "threshold_shift_of_all_cells_V": {"mean": -0.066, "standard_error": 0.066, "cells": 126, "mean_from_the_stack_with_no_layer": 0.199}, "r2SCAN": {"vacuum_step_hafnia_less_silica_eV": -1.144, "slab_gap_eV": 3.093, "highest_filled_state_shares": {"O": 0.95, "Si": 0.0, "Hf": 0.04, "Ti": 0.0, "Be": 0.0}, "lowest_empty_state_shares": {"O": 0.2, "Si": 0.0, "Hf": 0.02, "Ti": 0.77, "Be": 0.0}, "threshold_shift_V": -0.552, "largest_force_left_eV_per_angstrom": 0.111, "dopants": {"Be": {"effective_coordination_number": 2.71, "oxygen_bond_angstrom": 1.523, "share_of_its_oxygens_on_Si": 0.33, "share_of_its_oxygens_on_Hf": 0.5}, "Ti": {"effective_coordination_number": 4.33, "oxygen_bond_angstrom": 1.866, "share_of_its_oxygens_on_Si": 0.18, "share_of_its_oxygens_on_Hf": 0.55}}, "Si_O_Si_bridges": 45, "oxygens_on_one_Si": 6, "O_O_bonds": 0}, "structure_from_the_learned_potentials": {"cell_angstrom": [10.5, 10.5, 29.0], "elements": "O O O O O Si Si O O O O O O O Si O O Si O O O Si Si Si Si O O Si O O O Si O Si O O O O O O O Si O O O Si O Si O O Si Si O O Si O Si O O Si Si O O O Si O Si O O Si O Si O O O O Hf Hf O Hf Hf O O O O O O O O Hf O O Hf Hf O Hf O Hf Hf O O O Hf O Hf Hf O Hf O Hf O O O O Hf O Hf Hf O Hf O Hf O Hf O O O O O O O O O O O O O O O Hf Hf Hf O O O O O O Ti O Be O O Be Ti Ti O O O O O Ti O Ti O Ti", "tags": "0001000011000001111000010111010011111001001001101011111011010011100111102112122122111112222121222111112112221121221212221112111222121122212121121111111111111111111111", "positions_angstrom": [[8.595, 2.858, 5.449], [7.49, 2.323, 7.759], [4.572, 2.184, 8.043], [4.332, 6.679, 11.967], [8.938, 7.068, 8.7], [7.246, 3.088, 6.35], [4.482, 1.883, 6.454], [7.182, 4.684, 6.632], [7.732, 3.13, 11.803], [5.139, 10.444, 9.508], [0.291, 10.341, 8.113], [3.583, 8.041, 5.997], [9.866, 8.601, 6.407], [5.073, 6.066, 6.561], [10.054, 2.414, 6.051], [10.054, 4.557, 11.868], [4.272, 4.108, 12.514], [4.476, 1.462, 9.476], [3.321, 1.612, 12.619], [5.875, 2.416, 5.77], [7.478, 7.368, 6.599], [3.532, 6.531, 6.601], [8.811, 2.454, 8.681], [4.192, 8.265, 12.349], [6.568, 6.095, 7.136], [8.855, 3.784, 9.579], [0.455, 9.565, 12.793], [4.569, 2.546, 12.228], [2.935, 6.519, 8.121], [3.422, 4.913, 10.17], [10.207, 0.818, 5.713], [3.209, 9.513, 6.584], [5.82, 1.985, 13.182], [9.95, 8.724, 11.897], [1.071, 4.775, 17.079], [2.968, 0.861, 9.798], [9.013, 1.157, 9.61], [2.65, 5.409, 5.787], [6.499, 6.269, 8.756], [5.019, 2.393, 10.68], [4.184, 0.282, 6.209], [2.167, 3.931, 6.328], [0.97, 5.688, 9.837], [8.343, 9.506, 8.226], [10.048, 2.59, 7.661], [7.653, 6.855, 9.736], [8.432, 1.54, 13.692], [9.527, 10.202, 9.123], [7.937, 5.761, 10.919], [0.786, 3.398, 5.625], [3.524, 5.318, 11.747], [2.268, 1.906, 13.841], [9.935, 9.341, 10.401], [3.443, 8.893, 10.98], [0.621, 5.799, 11.416], [2.064, 4.099, 7.963], [3.593, 9.827, 9.662], [3.499, 8.422, 13.792], [1.741, 9.798, 5.989], [8.585, 4.283, 11.073], [8.673, 8.107, 7.431], [3.147, 9.31, 8.187], [10.426, 7.178, 11.761], [0.279, 7.808, 15.02], [7.094, 9.216, 11.721], [3.262, 2.797, 5.924], [2.335, 5.307, 9.033], [7.151, 8.256, 10.39], [7.212, 0.365, 11.613], [7.362, 1.703, 12.536], [8.44, 8.764, 12.521], [0.245, 10.005, 6.523], [3.899, 2.8, 23.484], [2.622, 5.931, 19.431], [4.114, 1.867, 17.256], [1.458, 2.799, 23.545], [8.008, 0.904, 19.451], [2.607, 4.549, 23.119], [9.107, 8.048, 21.531], [0.715, 1.082, 18.888], [0.019, 6.298, 22.021], [9.148, 9.804, 23.481], [5.055, 6.554, 19.9], [2.589, 6.914, 16.094], [4.989, 9.576, 19.904], [9.411, 1.004, 18.076], [2.607, 3.445, 18.848], [9.147, 2.803, 23.483], [6.706, 2.801, 23.538], [2.606, 1.048, 23.118], [6.387, 1.051, 21.72], [3.245, 2.665, 14.96], [7.853, 4.55, 23.112], [4.313, 4.654, 19.264], [1.458, 9.797, 23.544], [0.02, 2.8, 22.015], [9.11, 1.057, 21.527], [2.651, 3.501, 16.802], [4.508, 1.008, 19.207], [7.856, 6.737, 19.611], [10.347, 4.762, 14.606], [9.177, 2.836, 16.078], [2.606, 8.047, 23.121], [6.95, 0.762, 15.827], [0.902, 4.656, 19.16], [5.269, 6.301, 22.011], [6.383, 4.551, 21.721], [7.854, 8.05, 23.113], [6.318, 4.754, 18.434], [6.064, 5.331, 16.467], [3.859, 1.051, 21.533], [6.862, 7.409, 17.194], [6.707, 6.301, 23.536], [3.9, 9.803, 23.49], [9.619, 8.035, 19.357], [3.858, 8.055, 21.534], [3.177, 7.878, 19.378], [7.856, 1.051, 23.11], [1.135, 1.05, 21.729], [0.022, 9.798, 22.014], [10.461, 6.261, 19.994], [8.001, 4.653, 19.578], [0.324, 2.777, 19.899], [5.269, 2.8, 22.012], [7.899, 9.282, 19.34], [9.47, 4.503, 18.312], [0.004, 9.889, 19.902], [1.133, 4.551, 21.733], [1.46, 6.298, 23.551], [3.902, 6.301, 23.487], [1.32, 8.021, 18.569], [6.708, 9.801, 23.539], [8.129, 5.565, 16.134], [2.657, 0.129, 18.601], [9.104, 4.557, 21.528], [3.856, 4.555, 21.531], [9.148, 6.3, 23.492], [7.74, 2.77, 19.977], [1.135, 8.045, 21.732], [5.293, 1.734, 15.572], [5.268, 9.802, 22.015], [6.346, 8.006, 18.995], [4.951, 2.831, 19.95], [6.385, 8.052, 21.722], [6.004, 3.54, 15.628], [1.968, 5.49, 12.263], [5.148, 6.731, 15.305], [1.888, 0.555, 14.642], [0.619, 9.537, 14.626], [1.658, 9.352, 16.388], [8.275, 6.97, 16.811], [4.124, 4.802, 17.208], [1.03, 2.729, 13.327], [0.174, 3.934, 13.415], [8.643, 1.208, 15.503], [9.691, 4.505, 16.235], [6.307, 0.863, 18.499], [9.617, 7.45, 17.397], [4.324, 8.075, 17.795], [4.23, 10.252, 15.807], [9.691, 10.261, 15.386], [3.982, 7.98, 15.654], [1.429, 1.789, 17.048], [1.02, 7.598, 16.696], [5.689, 8.911, 12.443], [2.701, 0.352, 16.593]]}, "structure_after_r2SCAN": {"cell_angstrom": [10.5, 10.5, 29.0], "elements": "O O O O O Si Si O O O O O O O Si O O Si O O O Si Si Si Si O O Si O O O Si O Si O O O O O O O Si O O O Si O Si O O Si Si O O Si O Si O O Si Si O O O Si O Si O O Si O Si O O O O Hf Hf O Hf Hf O O O O O O O O Hf O O Hf Hf O Hf O Hf Hf O O O Hf O Hf Hf O Hf O Hf O O O O Hf O Hf Hf O Hf O Hf O Hf O O O O O O O O O O O O O O O Hf Hf Hf O O O O O O Ti O Be O O Be Ti Ti O O O O O Ti O Ti O Ti", "tags": "0001000011000001111000010111010011111001001001101011111011010011100111102112122122111112222121222111112112221121221212221112111222121122212121121111111111111111111111", "positions_angstrom": [[8.595, 2.858, 5.449], [7.49, 2.323, 7.759], [4.572, 2.184, 8.043], [4.349, 6.699, 11.957], [8.938, 7.068, 8.7], [7.246, 3.088, 6.35], [4.482, 1.883, 6.454], [7.182, 4.684, 6.632], [7.789, 3.132, 11.802], [5.176, 10.441, 9.473], [0.291, 10.341, 8.113], [3.583, 8.041, 5.997], [9.866, 8.601, 6.407], [5.073, 6.066, 6.561], [10.054, 2.414, 6.051], [10.093, 4.564, 11.818], [4.366, 4.136, 12.462], [4.531, 1.464, 9.473], [3.415, 1.65, 12.504], [5.875, 2.416, 5.77], [7.478, 7.368, 6.599], [3.532, 6.531, 6.601], [8.811, 2.454, 8.681], [4.194, 8.29, 12.307], [6.568, 6.095, 7.136], [8.852, 3.795, 9.558], [0.478, 9.638, 12.681], [4.686, 2.575, 12.186], [2.935, 6.519, 8.121], [3.435, 4.912, 10.154], [10.207, 0.818, 5.713], [3.209, 9.513, 6.584], [5.909, 2.009, 13.174], [9.952, 8.727, 11.88], [1.075, 4.896, 16.909], [3.022, 0.878, 9.805], [9.02, 1.159, 9.611], [2.65, 5.409, 5.787], [6.499, 6.269, 8.756], [5.14, 2.4, 10.64], [4.184, 0.282, 6.209], [2.167, 3.931, 6.328], [0.981, 5.721, 9.827], [8.343, 9.506, 8.226], [10.048, 2.59, 7.661], [7.654, 6.857, 9.736], [8.57, 1.499, 13.634], [9.527, 10.202, 9.123], [7.953, 5.763, 10.914], [0.786, 3.398, 5.625], [3.562, 5.33, 11.725], [2.368, 1.966, 13.717], [9.907, 9.3, 10.372], [3.467, 8.891, 10.931], [0.654, 5.82, 11.409], [2.064, 4.099, 7.963], [3.626, 9.843, 9.64], [3.415, 8.517, 13.694], [1.741, 9.798, 5.989], [8.612, 4.292, 11.057], [8.673, 8.107, 7.431], [3.147, 9.31, 8.187], [10.458, 7.19, 11.78], [0.343, 7.864, 14.856], [7.108, 9.213, 11.729], [3.262, 2.797, 5.924], [2.335, 5.307, 9.033], [7.149, 8.248, 10.398], [7.242, 0.358, 11.611], [7.455, 1.693, 12.532], [8.454, 8.752, 12.528], [0.245, 10.005, 6.523], [3.897, 2.946, 23.267], [2.621, 6.07, 19.22], [4.099, 1.976, 17.109], [1.456, 2.945, 23.328], [8.005, 1.056, 19.22], [2.605, 4.695, 22.902], [9.105, 8.194, 21.313], [0.722, 1.208, 18.666], [0.017, 6.444, 21.803], [9.146, 9.95, 23.263], [5.04, 6.707, 19.687], [2.612, 6.853, 15.936], [5.012, 9.717, 19.685], [9.402, 1.15, 17.824], [2.605, 3.573, 18.652], [9.145, 2.949, 23.266], [6.704, 2.947, 23.32], [2.604, 1.194, 22.901], [6.385, 1.197, 21.502], [3.334, 2.745, 14.819], [7.851, 4.696, 22.894], [4.314, 4.792, 19.054], [1.456, 9.943, 23.326], [0.018, 2.946, 21.797], [9.108, 1.203, 21.31], [2.655, 3.607, 16.61], [4.5, 1.153, 19.024], [7.849, 6.883, 19.423], [10.444, 4.849, 14.462], [9.179, 2.971, 15.894], [2.604, 8.193, 22.903], [7.103, 0.791, 15.73], [0.904, 4.79, 18.97], [5.266, 6.447, 21.793], [6.381, 4.697, 21.503], [7.852, 8.196, 22.895], [6.32, 4.913, 18.252], [6.073, 5.456, 16.28], [3.857, 1.197, 21.316], [6.879, 7.516, 17.004], [6.705, 6.447, 23.319], [3.898, 9.949, 23.273], [9.618, 8.169, 19.128], [3.856, 8.201, 21.316], [3.174, 8.022, 19.192], [7.854, 1.197, 22.893], [1.133, 1.196, 21.512], [0.02, 9.944, 21.796], [10.453, 6.4, 19.78], [8.0, 4.798, 19.385], [0.322, 2.895, 19.677], [5.267, 2.946, 21.794], [7.899, 9.433, 19.099], [9.46, 4.642, 18.114], [-0.008, 10.04, 19.675], [1.131, 4.697, 21.516], [1.458, 6.444, 23.334], [3.9, 6.447, 23.27], [1.311, 8.146, 18.363], [6.705, 9.947, 23.321], [8.13, 5.688, 15.891], [2.655, 0.224, 18.442], [9.102, 4.702, 21.311], [3.854, 4.701, 21.313], [9.146, 6.446, 23.274], [7.74, 2.908, 19.777], [1.133, 8.191, 21.514], [5.45, 1.798, 15.548], [5.266, 9.948, 21.797], [6.356, 8.144, 18.79], [4.952, 2.975, 19.74], [6.382, 8.198, 21.504], [6.089, 3.619, 15.531], [2.005, 5.492, 12.244], [5.135, 6.858, 15.138], [2.017, 0.606, 14.512], [0.767, 9.578, 14.482], [1.931, 9.287, 16.153], [8.282, 7.079, 16.589], [4.141, 4.889, 17.0], [1.103, 2.755, 13.218], [0.234, 3.946, 13.323], [8.799, 1.244, 15.48], [9.69, 4.636, 16.058], [6.297, 1.052, 18.261], [9.624, 7.53, 17.188], [4.307, 8.198, 17.597], [4.346, 10.368, 15.684], [9.932, 10.343, 15.37], [3.93, 8.062, 15.548], [1.463, 1.857, 16.84], [1.081, 7.599, 16.522], [5.693, 8.926, 12.442], [2.782, 0.415, 16.414]]}, "run_times": ["melt and quench of 2 cells with the learned potential PET-MAD, 64 runs (166 atoms): 2,324 to 5,666 s each on 4 vCPUs (AMD EPYC, Intel Xeon).", "r²SCAN relaxation, 128 runs (166 atoms): 115 to 806 s each on 16 vCPUs (AMD EPYC, Intel Xeon).", "HSE06 single point, 4 runs (166 atoms): 637 to 804 s each on 16 vCPUs (AMD EPYC, Intel Xeon)."]}